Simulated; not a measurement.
{"material": "amorphous SiO₂/largely crystalline HfO₂ with an oxide layer of 50% Ba and 50% Mg, at 10.9×10¹⁴ cations/cm²", "family": "thinner and thicker dipole layers between amorphous silica and largely crystalline hafnia", "design": {"dopant": "Ba", "codopant": "Mg", "share": 50, "cations": 12}, "added_cations_1e14_per_cm2": {"Ba": 5.44, "Mg": 5.44}, "method": "Learned potentials made this structure. NEP89 quenched the two films, and PET-MAD relaxed them, and then, with every mass set to 25 u, melted the middle of the stack at 5000 K, held it at 3200 K for 4.5 ps, cooled it to 1400 K in 9 ps and then to 100 K, and relaxed it. r²SCAN at 500 eV (PAW, Γ point, dipole correction) then relaxed it for up to 12 steps, towards 0.12 eV/Å. Atoms tagged 0 stayed where the potentials put them, and those tagged 2 moved as one body. The undoped stacks' and crystalline oxides' values were calculated beforehand in the DFT code, with the same PAW files. A threshold shift is the vacuum step of a blank, which is the same stack with a layer of HfO₂, less this stack's. The blank's layer has as many cations as this one. What HSE06 adds to the blank is taken from a blank with eight. No cell was tested for whether bonds still join the silica to the hafnia.", "check_against_measurements": "At this dose the method failed its check. With La, Al and Y, mean shifts from the blank were 0.37 V off, where predicting no shift gives 0.29, though the three came out in the measured order. From the stack with no layer, which wasn't the check's zero, they were 0.20 V off. The measured values were interpolated or scaled from other doses, and the other elements and quantities are unchecked at this one. No measured shift was compared for Ba. Measured with Mg alone, in other stacks: −0.2 V (Ritzenthaler et al., ICICDT 2015) and −0.5 V (Sato et al., VLSI Symposium 2008), both at unknown doses.", "limits": "There is no silicon channel, gate metal or fixed charge, and the layer was put at the interface by hand. The potentials have no explicit long-range electrostatics. PET-MAD's energies favour large dipoles more than r²SCAN's do, so it probably exaggerates differences between layers. The slab's free faces can set its gap. The melt's height is fixed by an assumed volume for each oxide, which the added thickness mostly repeats.", "note": "This is one small glass. Its step scatters from glass to glass by 0.6 to 1.2 V, depending on the layer, so only the mean of many is a prediction. A state's shares are as the DFT code divides it among the atoms, and another division would give other shares.", "zero_of_the_shifts": "The blank only adds HfO₂ to HfO₂, which should shift nothing, yet its vacuum step lies 0.41 ± 0.05 V from that of the stack with no layer, for an unknown cause. So the zero of these shifts is unsure by about that much, and those from the blank were mostly more negative than the measured ones.", "threshold_shift_of_all_cells_V": {"mean": -1.386, "standard_error": 0.094, "cells": 127, "mean_from_the_stack_with_no_layer": -0.976}, "r2SCAN": {"vacuum_step_hafnia_less_silica_eV": -1.359, "slab_gap_eV": 3.378, "highest_filled_state_shares": {"Si": 0.0, "O": 0.95, "Hf": 0.03, "Mg": 0.01, "Ba": 0.0}, "lowest_empty_state_shares": {"Si": 0.0, "O": 0.35, "Hf": 0.65, "Mg": 0.0, "Ba": 0.0}, "threshold_shift_V": 0.717, "largest_force_left_eV_per_angstrom": 0.067, "dopants": {"Ba": {"effective_coordination_number": 5.48, "oxygen_bond_angstrom": 2.75, "share_of_its_oxygens_on_Si": 0.68, "share_of_its_oxygens_on_Hf": 0.36}, "Mg": {"effective_coordination_number": 4.13, "oxygen_bond_angstrom": 2.026, "share_of_its_oxygens_on_Si": 0.61, "share_of_its_oxygens_on_Hf": 0.48}}, "Si_O_Si_bridges": 39, "oxygens_on_one_Si": 18, "O_O_bonds": 0}, "structure_from_the_learned_potentials": {"cell_angstrom": [10.5, 10.5, 30.0], "elements": "Si Si O O Si O Si O Si Si O O O O O O Si O O Si O O Si O O O O O Si O O O O Si O O Si Si O O Si O Si Si O O Si Si O O O O O O Si O O O O O O O Si O O Si O Si Si O O Si O O O O O O Hf O Hf O O O Hf O O O O O O O Hf O O Hf O O O Hf O Hf Hf Hf Hf O Hf O Hf Hf O Hf O O O O O Hf O O Hf Hf O O Hf Hf O O O O O O O O O Hf Hf O O O Hf O Hf Hf O O O O Mg Ba Ba Ba O Mg O O Mg O O O O Ba Mg Mg Mg O Ba Ba", "tags": "010100001110000111011110010011111110011000011100010101100011100111101110222111122111211111221222111121221221211221212112212121111211122211211112111111111111111111111111", "positions_angstrom": [[4.026, 0.804, 5.99], [1.37, 2.697, 13.211], [7.85, 9.579, 5.144], [8.003, 6.037, 9.819], [6.425, 9.243, 5.901], [7.815, 1.216, 8.357], [9.622, 6.257, 5.819], [5.628, 2.714, 8.637], [5.648, 9.108, 10.204], [1.784, 3.259, 10.04], [0.416, 1.336, 13.234], [0.784, 2.546, 5.299], [5.471, 4.987, 5.35], [0.204, 5.222, 5.118], [9.85, 6.064, 7.438], [5.972, 7.779, 9.33], [6.51, 1.516, 9.352], [1.903, 9.834, 9.308], [6.724, 6.075, 7.411], [6.634, 6.319, 9.036], [0.384, 4.082, 9.606], [5.167, 4.973, 14.239], [1.104, 10.327, 13.121], [9.876, 7.841, 5.472], [8.093, 5.905, 5.309], [6.353, 8.935, 11.656], [2.8, 4.302, 5.238], [1.184, 4.244, 7.311], [6.148, 7.783, 12.789], [5.69, 0.134, 9.61], [4.054, 8.921, 10.502], [2.07, 1.926, 9.2], [2.076, 10.031, 14.378], [4.647, 4.019, 8.934], [5.465, 5.252, 9.556], [3.598, 0.368, 7.523], [8.024, 10.09, 8.267], [2.51, 9.276, 10.732], [7.474, 7.845, 13.665], [4.524, 2.376, 5.834], [1.084, 0.961, 5.602], [5.212, 10.276, 5.517], [9.383, 9.387, 5.713], [9.878, 4.393, 14.908], [5.141, 1.091, 12.836], [2.16, 10.418, 11.84], [1.238, 4.073, 5.7], [2.177, 0.593, 8.312], [4.113, 4.438, 7.491], [5.815, 7.382, 16.113], [6.049, 7.687, 5.503], [1.859, 7.888, 11.213], [2.629, 0.649, 5.121], [8.191, 9.535, 9.725], [6.04, 2.275, 12.309], [6.734, 9.429, 7.504], [9.28, 9.691, 7.319], [1.032, 0.646, 7.19], [6.898, 2.051, 10.844], [10.423, 9.255, 12.966], [1.325, 6.365, 9.101], [10.432, 10.447, 5.02], [4.257, 4.004, 5.933], [9.618, 2.986, 15.696], [3.205, 4.095, 9.813], [4.839, 5.134, 12.672], [2.668, 2.464, 14.102], [0.467, 5.274, 8.331], [4.618, 8.203, 15.341], [4.836, 8.167, 13.709], [5.282, 3.706, 11.945], [6.55, 6.152, 5.816], [5.578, 9.885, 24.168], [8.044, 8.465, 22.825], [3.029, 10.008, 24.281], [7.908, 7.188, 18.592], [0.245, 1.07, 19.22], [0.216, 0.957, 22.216], [2.278, 1.699, 19.4], [0.052, 10.036, 24.324], [9.88, 1.462, 23.971], [4.18, 8.689, 18.298], [8.357, 6.454, 21.121], [4.967, 7.0, 19.999], [9.647, 4.799, 23.838], [2.251, 10.126, 20.514], [9.002, 2.642, 21.252], [9.958, 5.353, 19.298], [5.551, 5.233, 18.162], [0.237, 4.91, 22.199], [3.14, 6.666, 24.209], [8.068, 4.614, 22.654], [5.89, 1.8, 20.247], [0.644, 3.125, 24.118], [8.513, 6.491, 24.299], [6.8, 10.07, 22.598], [9.528, 0.253, 16.939], [8.853, 8.045, 16.095], [5.435, 5.191, 22.12], [10.102, 2.148, 17.471], [5.608, 1.409, 22.362], [3.909, 8.879, 20.329], [4.283, 8.348, 23.719], [1.973, 3.121, 22.592], [8.754, 9.022, 17.785], [2.796, 8.375, 22.305], [1.685, 10.071, 22.675], [8.555, 4.994, 14.128], [4.335, 1.162, 23.972], [9.419, 0.769, 20.635], [1.43, 2.842, 17.871], [9.705, 8.14, 23.876], [0.453, 6.551, 24.18], [7.396, 0.425, 20.772], [2.874, 4.913, 22.364], [1.386, 6.765, 20.596], [5.861, 1.852, 24.98], [4.645, 4.94, 19.995], [3.219, 0.842, 17.811], [8.731, 3.071, 24.68], [7.009, 6.44, 22.781], [8.622, 4.389, 20.496], [8.119, 0.981, 23.25], [4.121, 2.772, 20.103], [4.403, 5.049, 23.873], [5.985, 7.326, 18.178], [10.453, 7.789, 18.22], [6.193, 1.662, 18.287], [3.041, 5.033, 18.987], [3.559, 3.126, 24.042], [4.876, 0.047, 19.885], [5.304, 8.71, 21.944], [6.661, 3.82, 20.013], [5.632, 6.878, 24.155], [2.813, 1.257, 22.45], [1.766, 6.575, 22.61], [6.897, 3.75, 17.664], [0.24, 8.351, 22.235], [6.091, 4.404, 24.66], [1.51, 3.092, 20.669], [5.062, 0.04, 17.704], [4.665, 9.847, 15.73], [9.979, 7.389, 20.163], [6.92, 2.918, 23.74], [1.597, 2.986, 11.605], [3.353, 5.617, 12.247], [7.838, 5.169, 16.633], [0.42, 3.99, 13.629], [3.726, 0.682, 14.078], [8.616, 4.132, 11.521], [3.461, 4.264, 16.325], [1.767, 9.239, 16.973], [8.709, 3.074, 18.528], [1.323, 4.878, 19.781], [0.153, 5.495, 15.798], [7.288, 2.6, 13.29], [2.764, 6.26, 10.467], [9.319, 9.324, 19.941], [6.734, 9.345, 17.853], [5.898, 6.311, 12.123], [3.204, 7.502, 15.671], [8.362, 10.277, 14.246], [7.68, 6.708, 15.236], [9.495, 6.169, 17.353], [6.837, 3.941, 14.662], [5.926, 3.095, 16.147], [9.767, 7.956, 10.464], [1.631, 7.0, 13.766]]}, "structure_after_r2SCAN": {"cell_angstrom": [10.5, 10.5, 30.0], "elements": "Si Si O O Si O Si O Si Si O O O O O O Si O O Si O O Si O O O O O Si O O O O Si O O Si Si O O Si O Si Si O O Si Si O O O O O O Si O O O O O O O Si O O Si O Si Si O O Si O O O O O O Hf O Hf O O O Hf O O O O O O O Hf O O Hf O O O Hf O Hf Hf Hf Hf O Hf O Hf Hf O Hf O O O O O Hf O O Hf Hf O O Hf Hf O O O O O O O O O Hf Hf O O O Hf O Hf Hf O O O O Mg Ba Ba Ba O Mg O O Mg O O O O Ba Mg Mg Mg O Ba Ba", "tags": "010100001110000111011110010011111110011000011100010101100011100111101110222111122111211111221222111121221221211221212112212121111211122211211112111111111111111111111111", "positions_angstrom": [[4.026, 0.804, 5.99], [1.469, 2.796, 13.195], [7.85, 9.579, 5.144], [8.037, 6.063, 9.792], [6.425, 9.243, 5.901], [7.815, 1.216, 8.357], [9.622, 6.257, 5.819], [5.628, 2.714, 8.637], [5.657, 9.132, 10.173], [1.825, 3.275, 10.02], [0.525, 1.426, 13.244], [0.784, 2.546, 5.299], [5.471, 4.987, 5.35], [0.204, 5.222, 5.118], [9.85, 6.064, 7.438], [5.993, 7.795, 9.317], [6.526, 1.535, 9.351], [1.888, 9.838, 9.3], [6.724, 6.075, 7.411], [6.655, 6.337, 9.03], [0.405, 4.076, 9.6], [5.287, 5.087, 14.186], [1.22, 10.423, 13.112], [9.876, 7.841, 5.472], [8.093, 5.905, 5.309], [6.37, 9.025, 11.618], [2.8, 4.302, 5.238], [1.184, 4.244, 7.311], [6.258, 7.876, 12.752], [5.695, 0.162, 9.592], [4.064, 8.926, 10.446], [2.098, 1.938, 9.184], [2.219, 10.142, 14.353], [4.67, 4.034, 8.929], [5.49, 5.27, 9.54], [3.598, 0.368, 7.523], [8.024, 10.09, 8.267], [2.531, 9.297, 10.711], [7.621, 7.959, 13.572], [4.524, 2.376, 5.834], [1.084, 0.961, 5.602], [5.212, 10.276, 5.517], [9.383, 9.387, 5.713], [10.024, 4.57, 14.829], [5.216, 1.2, 12.824], [2.231, 10.468, 11.802], [1.238, 4.073, 5.7], [2.177, 0.593, 8.312], [4.113, 4.438, 7.491], [6.035, 7.577, 16.07], [6.049, 7.687, 5.503], [1.883, 7.915, 11.207], [2.629, 0.649, 5.121], [8.218, 9.544, 9.723], [6.127, 2.367, 12.288], [6.734, 9.429, 7.504], [9.28, 9.691, 7.319], [1.032, 0.646, 7.19], [6.952, 2.084, 10.826], [10.542, 9.345, 12.982], [1.32, 6.361, 9.116], [10.432, 10.447, 5.02], [4.257, 4.004, 5.933], [9.765, 3.189, 15.656], [3.234, 4.123, 9.803], [4.945, 5.234, 12.622], [2.761, 2.585, 14.102], [0.467, 5.274, 8.331], [4.801, 8.364, 15.326], [4.97, 8.263, 13.7], [5.387, 3.801, 11.908], [6.55, 6.152, 5.816], [5.861, 10.158, 24.084], [8.326, 8.738, 22.742], [3.311, 10.281, 24.197], [8.155, 7.429, 18.545], [0.534, 1.323, 19.145], [0.5, 1.218, 22.126], [2.548, 1.963, 19.317], [0.334, 10.309, 24.24], [10.162, 1.735, 23.888], [4.444, 8.93, 18.247], [8.637, 6.712, 21.048], [5.233, 7.239, 19.954], [9.929, 5.072, 23.755], [2.541, 10.405, 20.426], [9.305, 2.91, 21.226], [10.227, 5.608, 19.231], [5.829, 5.466, 18.111], [0.519, 5.192, 22.121], [3.422, 6.939, 24.125], [8.35, 4.887, 22.571], [6.175, 2.046, 20.163], [0.926, 3.398, 24.034], [8.795, 6.764, 24.215], [7.082, 10.343, 22.514], [9.773, 0.477, 16.899], [9.055, 8.274, 16.015], [5.722, 5.435, 22.045], [10.356, 2.372, 17.403], [5.89, 1.682, 22.279], [4.188, 9.133, 20.261], [4.566, 8.621, 23.636], [2.255, 3.394, 22.508], [8.996, 9.249, 17.709], [3.078, 8.648, 22.222], [1.967, 10.344, 22.591], [8.696, 5.144, 14.046], [4.617, 1.435, 23.888], [9.702, 1.036, 20.552], [1.683, 3.085, 17.771], [9.988, 8.414, 23.792], [0.735, 6.824, 24.096], [7.678, 0.684, 20.695], [3.156, 5.186, 22.281], [1.673, 7.039, 20.509], [6.143, 2.125, 24.896], [4.916, 5.178, 19.93], [3.508, 1.117, 17.735], [9.013, 3.344, 24.596], [7.292, 6.713, 22.698], [8.899, 4.639, 20.432], [8.401, 1.254, 23.166], [4.4, 3.023, 20.013], [4.685, 5.322, 23.79], [6.237, 7.557, 18.128], [10.695, 8.02, 18.131], [6.498, 1.88, 18.219], [3.319, 5.286, 18.911], [3.842, 3.399, 23.959], [5.163, 0.293, 19.81], [5.589, 8.981, 21.866], [6.939, 4.058, 19.953], [5.914, 7.151, 24.072], [3.096, 1.53, 22.367], [2.049, 6.848, 22.527], [7.168, 3.988, 17.598], [0.517, 8.617, 22.155], [6.374, 4.677, 24.576], [1.799, 3.373, 20.582], [5.331, 0.279, 17.642], [4.847, 10.014, 15.684], [10.246, 7.651, 20.086], [7.203, 3.192, 23.657], [1.685, 3.018, 11.586], [3.454, 5.703, 12.215], [8.1, 5.405, 16.585], [0.537, 4.11, 13.559], [3.843, 0.829, 14.106], [8.692, 4.186, 11.463], [3.675, 4.47, 16.282], [2.028, 9.479, 16.958], [8.99, 3.306, 18.491], [1.6, 5.158, 19.692], [0.322, 5.694, 15.675], [7.388, 2.699, 13.253], [2.797, 6.294, 10.448], [9.606, 9.587, 19.864], [6.98, 9.572, 17.747], [6.001, 6.41, 12.079], [3.403, 7.665, 15.714], [8.501, 10.41, 14.213], [7.904, 6.896, 15.174], [9.746, 6.398, 17.283], [6.984, 4.097, 14.575], [6.152, 3.315, 16.123], [9.793, 7.971, 10.511], [1.808, 7.166, 13.794]]}, "run_times": ["melt and quench of 2 cells with the learned potential PET-MAD, 64 runs (168 atoms): 2,081 to 5,093 s each on 4 vCPUs (AMD EPYC, Intel Xeon).", "r²SCAN relaxation, 127 runs (168 atoms): 87 to 958 s each on 16 vCPUs (AMD EPYC, Intel Xeon).", "HSE06 single point, 4 runs (168 atoms): 447 to 773 s each on 16 vCPUs (AMD EPYC, Intel Xeon)."]}